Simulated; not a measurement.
{"formula": "Cs2CuPdCl6", "space_group": "I4/mmm", "property": "a calculation that gave no result", "of": {"calculation": "magnetocrystalline anisotropy", "settings": {"functional": "r2SCAN", "self-consistent": false}}, "method": {"name": "magnetocrystalline anisotropy, for the crystal as relaxed in r²SCAN+U+rVV10 (U = 3 eV on Cu)", "program": "dft"}, "notes": ["The remaining notes are on the crystal's structure and ground state.", "r²SCAN+U+rVV10 can choose the wrong magnetic order, or give one to a crystal that really has none."], "caution": "The crystal's structure or ground state is in some doubt; see the notes after the results.", "structure": {"cell": {"a": 7.092, "c": 9.843}, "sites": [["Cs", "4d", 0, 0.5, 0.25], ["Cu", "2a", 0, 0, 0], ["Pd", "2b", 0, 0, 0.5], ["Cl", "4e", 0, 0, 0.2309], ["Cl", "8h", 0.2623, 0.2623, 0]], "relaxed_in": "r²SCAN+U+rVV10 (U = 3 eV on Cu)", "starting_structure": "a calculated one, made by putting other elements into a structure from the Materials Project or the Crystallography Open Database and relaxing it with the learned potential PET-OMat"}, "ground_state": {"method": "r²SCAN+U+rVV10", "program": "dft", "energy_above_hull_meV_per_atom": 11, "magnetic_order": "antiferromagnetic", "kind_of_order_is_decided_in_this_method": false}, "notes_on_the_results": {"notes": ["The anisotropy is not settled, since the spins' response to spin–orbit coupling could not be solved.", "The remaining notes are on the crystal's structure and ground state.", "The magnetic order is undecided, since the lowest states are too close to rank with confidence.", "The crystal comes out as a metal with its U, which suits insulators: a U favours moments, and an order of charges or orbitals that would open a gap can be missed."]}, "run_times": {"this_calculation": ["r²SCAN single point with force-theorem magnetic anisotropy, stopped by an error (20 atoms, 108 k-points, spin-polarised): 98 s on 16 vCPUs (Intel Xeon)."]}}